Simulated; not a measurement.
{"formula": "BaAg2SiS4", "space_group": "I222", "property": "refractive index and optical absorption", "method": {"name": "r²SCAN by independent particles, moved to HSE06's gap, without excitons, local fields, phonons or spin–orbit coupling", "program": "dft", "known_error": "In our tests on 54 crystals with direct gaps over 1.2 eV, it missed the refractive index measured below the gap by 3% on average, while Abbe numbers were about a quarter too high, and absorption near the edge was often only half the measured."}, "notes": ["The onsets share the error of HSE06's gap. In our tests on 80 compounds of Cu or Ag, HSE06 missed the measured gap by 0.35 eV on average, and was usually too narrow.", "Coordinates of k are in the reciprocal axes of the conventional cell.", "The remaining notes are on the crystal's structure and ground state.", "r²SCAN puts Cu's and Ag's filled d levels too high, so such a compound's gap is typically 0.6 to 1.1 eV too narrow, and can close."], "values": {"refractive_index_at_long_wavelengths": 2.35, "electronic_permittivity": 5.54, "refractive_index_at_589_nm": 2.48, "refractive_index_at_589_nm_by_polarisation": {"along a": 2.53, "along b": 2.52, "along c": 2.39}, "birefringence_at_long_wavelengths": 0.121, "birefringence_at_589_nm": 0.139, "abbe_number": null, "onset_of_direct_absorption_at_1_per_μm_eV": 3.27, "onset_above_band_gap_eV": 1.31, "onset_of_direct_absorption_at_10_per_μm_eV": 3.74, "direct_absorption_at_589_nm_per_μm": 0, "efficiency_of_an_ideal_solar_cell_0.5_μm_thick_by_direct_absorption_percent": 3.3}, "structure": {"cell": {"a": 6.692, "b": 6.915, "c": 8.014}, "sites": [["Ag", "4i", 0, 0, 0.2962], ["Ba", "2b", 0.5, 0, 0], ["Si", "2d", 0, 0.5, 0], ["S", "8k", 0.1831, 0.3179, 0.151]], "relaxed_in": "r²SCAN", "starting_structure": "a calculated one, made by putting other elements into a structure from the Materials Project or the Crystallography Open Database and relaxing it with the learned potential PET-OMat"}, "ground_state": {"method": "r²SCAN", "program": "dft", "energy_above_hull_meV_per_atom": 0, "magnetic_order": "none"}, "notes_on_the_results": {"notes": ["Every transition is moved up by 0.59 eV, which makes the least direct gap 2.28 eV, as in HSE06. The band gap in HSE06 is 1.96 eV, and without phonons nothing is absorbed between the two.", "The transition across r²SCAN's least direct gap, at the zone-boundary point k = (0, 0, 1), is weak: its Kane energy 2|p|²/m is 0.08 eV, as a mean over polarisations (0.00 along a, 0.00 along b and 0.23 along c). The first transition at that point whose mean Kane energy is 1 eV or more lies 1.37 eV higher.", "Direct absorption that is under 1 per μm, but can still matter in a thick piece, begins at the least direct gap of 2.28 eV.", "Some polarisation reaches 1 per μm at 3.16 eV, and at 3.42 eV all of them do, a spread of 0.26 eV. By axis, it is first reached at 3.16 eV along a, 3.42 eV along b and 3.32 eV along c.", "Up to 9 eV, the mean ε₂, smoothed, has peaks of 7.5 at 5.4 eV and 8.1 at 6.5 eV.", "The mean index rises by 0.1041 from 656 to 486 nm, for an Abbe number of 14.2, which doesn't count, since the crystal absorbs at or near those wavelengths.", "Sunlight (AM1.5G) offers 15.5 mA/cm² above the band gap of 1.96 eV, of which a film 500 nm thick on a mirror, with no reflection at its front, absorbs 2.2 by direct transitions. With only the radiative loss of a perfect absorber with that gap, a film's efficiency would be 3.3%. With so indirect a gap a real film also absorbs with a phonon's help, as silicon does, and could be far more efficient."]}, "run_times": {"this_property": ["HSE06 single point (8 atoms, 96 k-points): 20 s on 16 vCPUs (AMD EPYC).", "r²SCAN single point with independent-particle optics, 2 runs (8 atoms, 96 k-points): 12 s (1 k-point for the optics, 20 empty bands) and 2.5 min (40 empty bands) on 4 vCPUs (AMD EPYC).", "Together these used 16 vCPU-minutes."]}}